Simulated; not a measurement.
{"formula": "La2SnSe", "space_group": "Cmcm", "property": "band gap", "method": {"name": "HSE06, without phonons or spin–orbit coupling", "program": "dft", "known_error": "In our tests HSE06 closed several narrow gaps, of up to 0.3 eV, and an optical one of 0.75 eV. A zero can also be false where the real crystal has a lower symmetry."}, "notes": ["The calculation keeps the crystal's symmetry, so it could miss a gap that needs orbitals or charges to order, or atoms to pair."], "values": {"band_gap_eV": 0.0, "band_gap_with_spin_orbit_eV": null}, "structure": {"cell": {"a": 4.518, "b": 24.175, "c": 4.424}, "sites": [["La", "4c", 0, 0.0677, 0.25], ["La", "4c", 0, 0.3151, 0.25], ["Sn", "4c", 0, 0.455, 0.25], ["Se", "4c", 0, 0.191, 0.25]], "relaxed_in": "r²SCAN+rVV10", "starting_structure": "a calculated one from the Alexandria database"}, "ground_state": {"method": "r²SCAN+rVV10", "program": "dft", "energy_above_hull_meV_per_atom": 35, "band_gap_eV": 0.0, "band_gap_with_spin_orbit_eV": 0.0, "magnetic_order": "none"}, "notes_on_the_results": {"notes": ["HSE06 with spin–orbit coupling wasn't run, since so plain a metal would have no gap with it either.", "The remaining notes are on the crystal's structure and ground state.", "Another structure of this formula, one from Alexandria in space group I4_1/amd, lies 23 meV per atom below the crystal."]}, "run_times": {"this_property": ["HSE06 single point with band energies (8 atoms, 60 k-points, bands at 9 k-points): 23 s on 16 vCPUs (AMD EPYC)."]}}